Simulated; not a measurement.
{"formula": "MgCdSn2P4", "space_group": "I-4", "property": "Seebeck coefficient against doping and temperature", "of": {"carriers": "holes"}, "method": {"name": "Boltzmann equation at a constant relaxation time, on HSE06's bands with spin–orbit coupling, as our own script fitted them to its levels and r²SCAN's", "program": "The DFT code and BoltzTraP2 26.3.1"}, "notes": ["BoltzTraP2 interpolated the bands from 279 k-points that symmetry leaves distinct, and misses further points near the edges by about 3 meV.", "Each mass is that of one parabolic band with as many holes and the same conductivity or Seebeck coefficient.", "The values without an axis are for grains of all orientations side by side.", "While one sign of carrier conducts, the coefficient depends on how the relaxation time changes with energy, and not on its length. The second set of values has scattering in proportion to the density of states, which in doped crystals missed measurements by more, nearly always falling short, and sometimes had the wrong sign.", "Doping only moves the Fermi level in the static crystal's bands, which is crude at 10²¹ per cm³. Phonon drag and polarons are left out, and whether the crystal can be so doped or so heated isn't calculated.", "The remaining notes are on the crystal's structure and ground state.", "The gap in r²SCAN+rVV10 is typically 20 to 30% too narrow, by our tests."], "caution": "Some of these results are doubtful; see the notes after them.", "structure": {"cell": {"a": 5.898, "c": 11.496}, "sites": [["Mg", "2a", 0, 0, 0], ["Cd", "2c", 0, 0.5, 0.25], ["Sn", "2b", 0, 0, 0.5], ["Sn", "2d", 0, 0.5, 0.75], ["P", "8g", 0.2447, 0.2529, 0.6236]], "relaxed_in": "r²SCAN+rVV10", "starting_structure": "a calculated one from the Open Quantum Materials Database"}, "values": {"net_doping_per_cm3": [1e+18, 1e+19, 1e+20, 1e+21], "seebeck_coefficient_microvolt_per_K": {"300 K": [508, 318, 161, 52], "600 K": [639, 442, 254, 98], "900 K": [701, 503, 309, 134]}, "seebeck_coefficient_with_scattering_by_density_of_states_microvolt_per_K": {"300 K": [366, 188, 83, 27], "600 K": [525, 331, 166, 54], "900 K": [608, 411, 226, 79]}, "seebeck_coefficient_by_axis_microvolt_per_K": {"a": {"300 K": [514, 323, 161, 53], "600 K": [640, 443, 255, 99], "900 K": [702, 504, 310, 134]}, "c": {"300 K": [495, 310, 161, 51], "600 K": [635, 439, 252, 98], "900 K": [699, 502, 307, 134]}}, "conductivity_over_relaxation_time_1e18_per_ohm_m_s": {"300 K": [0.049, 0.48, 4.6, 44], "600 K": [0.045, 0.45, 4.5, 42], "900 K": [0.043, 0.43, 4.3, 40]}, "conductivity_over_relaxation_time_by_axis_1e18_per_ohm_m_s": {"a": {"300 K": [0.046, 0.46, 4.5, 44], "600 K": [0.045, 0.44, 4.4, 42], "900 K": [0.043, 0.43, 4.2, 40]}, "c": {"300 K": [0.053, 0.51, 4.7, 45], "600 K": [0.047, 0.47, 4.6, 43], "900 K": [0.044, 0.44, 4.4, 41]}}, "undoped_seebeck_coefficient_microvolt_per_K": {"900 K": -535}, "undoped_seebeck_coefficient_with_scattering_by_density_of_states_microvolt_per_K": {"900 K": -941}, "undoped_seebeck_coefficient_by_axis_microvolt_per_K": {"a": {"900 K": -557}, "c": {"900 K": -489}}, "undoped_conductivity_over_relaxation_time_1e18_per_ohm_m_s": {"900 K": 0.00012}, "undoped_conductivity_over_relaxation_time_by_axis_1e18_per_ohm_m_s": {"a": {"900 K": 0.00012}, "c": {"900 K": 0.00011}}, "undoped_carriers_of_each_sign_per_cm3": {"900 K": 590000000000000.0}, "fermi_level_below_the_valence_band_top_eV": {"300 K": [-0.07, -0.01, 0.07, 0.25], "600 K": [-0.22, -0.1, 0.03, 0.24], "900 K": [-0.4, -0.22, -0.03, 0.21]}, "conductivity_mass_in_electron_masses": {"300 K": [0.58, 0.59, 0.62, 0.64], "600 K": [0.62, 0.62, 0.63, 0.66], "900 K": [0.65, 0.65, 0.66, 0.7]}, "seebeck_mass_in_electron_masses": {"300 K": [1.1, 1.2, 1.5, 1.8], "600 K": [1.5, 1.6, 1.6, 1.8], "900 K": [1.7, 1.7, 1.7, 1.7]}, "highest_power_factor_over_relaxation_time_1e10_W_per_m_K2_s": {"300 K": 15, "600 K": 43, "900 K": 73}, "doping_at_that_power_factor_per_cm3": {"300 K": 4e+20, "600 K": 6e+20, "900 K": 8e+20}, "seebeck_coefficient_at_that_power_factor_microvolt_per_K": {"300 K": 90, "600 K": 130, "900 K": 147}, "with_a_coefficient_of_at_least_100_microvolt_per_K": {"highest_power_factor_over_relaxation_time_1e10_W_per_m_K2_s": {"300 K": 15}, "doping_at_that_power_factor_per_cm3": {"300 K": 3e+20}, "seebeck_coefficient_at_that_power_factor_microvolt_per_K": {"300 K": 101}}, "gap_of_these_bands_eV": 1.71}, "ground_state": {"method": "r²SCAN+rVV10", "program": "dft", "energy_above_hull_meV_per_atom": 0, "magnetic_order": "none"}, "notes_on_the_results": {"notes": ["The bands are r²SCAN's, corrected by a fit to HSE06's own levels at 45 k-points. Near the edges the fit misses a point that is left out of it by about 2 meV, on average.", "The bands have a gap of 1.71 eV, against a gap of 1.36 eV in r²SCAN with spin–orbit coupling.", "Within 0.3 eV of their top, the valence bands have maxima at Γ (one valley), at Γ (one valley, 0.05 eV lower) and at Γ (one valley, 0.14 eV lower).", "The undoped values hang on the gap, and the coefficient above all on the assumption that electrons and holes have the same relaxation time. At 900 K they hold only for a perfect crystal, since a real one's defects can outnumber so few carriers. At 900 K the coefficient can be tens of μV/K off, since the sums count no state over 18 kT from the Fermi level. At 300 and 600 K the gap is too wide for the sums to give them.", "The highest power factor is sought among the dopings of 10¹⁷ to 10²¹ per cm³ that give the coefficient the carriers' own sign, and leave the Fermi level within 0.5 eV of the gap. At 300 K its coefficient is under 100 μV/K in size, so the carriers' own conduction of heat would leave a poor thermoelectric."], "on_the_method": {"known_error": "In our only tests with gaps over 1 eV in r²SCAN, on three oxides and TiCoSb, whose gaps reach 2.2 eV, it fell short of all 14 measured coefficients, typically by a third."}}, "run_times": {"this_property": ["r²SCAN single point, 2 runs (8 atoms): 5 s (4×4×4 k-mesh) and 18 s (200 k-points) on 4 vCPUs.", "r²SCAN single point with band energies (8 atoms, 4×4×4 k-mesh, bands at 62 k-points): 6 s on 16 vCPUs (AMD EPYC).", "r²SCAN single point with band energies (8 atoms, 4×4×4 k-mesh, bands at 3 k-points): 5 s on 4 vCPUs (Intel Xeon 6975P-C).", "r²SCAN+SOC single point with band energies, 4 runs (8 atoms, 4×4×4 k-mesh): from 12 s (bands at 18 k-points) to 30 s (bands at 147 k-points) on 16 vCPUs (AMD EPYC), summing to 90 s.", "r²SCAN+SOC single point with band energies, 3 runs (8 atoms, 4×4×4 k-mesh): from 19 s to 26 s (both of those: bands at 6 k-points) on 4 vCPUs (AMD EPYC), summing to 64 s.", "Gaussian-process model of a hybrid's correction to the bands, 3 runs: 1 s each on 4 vCPUs (AMD EPYC), summing to 3 s.", "HSE06+SOC single point with band energies, 2 runs (8 atoms, 3×3×3 k-mesh, light settings): 2.0 min (bands at 17 k-points) and 2.9 min (bands at 22 k-points) on 16 vCPUs (AMD EPYC).", "BoltzTraP2, band interpolation and Boltzmann transport (8 atoms, 16 bands, 279 irreducible k-points): 14 s on 4 vCPUs (AMD EPYC).", "BoltzTraP2, band interpolation and search for valleys (8 atoms, 16 bands, 279 irreducible k-points): 10 s on 4 vCPUs (AMD EPYC).", "Together these used 1.9 vCPU-hours."]}}